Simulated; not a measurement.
{"material": "amorphous Sn₅₂In₄₈ oxide", "family": "amorphous oxide semiconductors", "design": {"base": "In", "second": "Sn", "second_percent": 52, "third": null, "third_percent": 0, "fourth": null, "fourth_percent": 0}, "nominal_atomic_percent": {"In": 17.39, "O": 63.77, "Sn": 18.84}, "method": "One cell of this glass, which learned potentials quenched from the melt and DFT then relaxed. One cell's values scatter about the glass's. Springs kept the hot anions from pairing. So fast a quench leaves more disorder than a real glass has, and the composition may really crystallise or unmix. VASP then calculated the cells in r²SCAN+rVV10 at one k-point, without spin. A cell counts as relaxed if no force is over 0.15 eV/Å. A learned potential proposes how the ions follow a strain or a field, and directions in which it slides are pinned. That can leave one cell's modulus a fifth too high. The moduli are Voigt's averages, an upper bound. Neighbours are counted within 1.32 times the cation's usual distance to its three nearest anions, and their means are over the cations. The mean bond length averages each kind of bond's median. The formation energy is from the elements' crystals and molecules, whose runs had their own cutoff and k-meshes, with no correction. The electrons' responses are plain r²SCAN's. The spectrum is of independent electrons on a finer mesh, with the empty bands raised by HSE06's shift. Tauc's line is fitted where α is 30,000 to 200,000 per cm, and no gap is given where it ends well below the cells' lowest transitions. The index is at 633 nm, from ε∞ in a finite field, with that spectrum's dispersion.", "check_against_measurements": {"summary": "Against measurements on dense films and bulk glasses of oxides and oxynitrides, this method's mean error, and its root-mean-square error in a change, were: density 1% low and 5% (45 cases); Young's modulus 18% low and 21% (29 cases); index 1% high and 3% (34 cases); dielectric constant κ 3% low and 37% (76 cases); Tauc gap 13% low and 23% (31 cases, and 1 with no value). Over amorphous materials of all sorts, they were 1% high and 2% for 50 bond lengths, and 1% high and 13% for 53 coordination numbers. No formation energy or thermal conductivity was compared.", "properties": {"density": {"bar": "met", "least_change_taken_as_resolved": "12%"}, "Young's modulus": {"bar": "missed, with an error in a change of 21% (23% among films), against a bar of 11% and 64% for predicting no change", "least_change_taken_as_resolved": "26%"}, "refractive index": {"bar": "missed, with an error in a change of 4.1% among films, against a bar of 3.5% and 19% for predicting no change", "least_change_taken_as_resolved": "7%"}, "dielectric constant κ": {"bar": "missed, with an error in a change of 37% (45% among films), against a bar of 15% and 90% for predicting no change", "least_change_taken_as_resolved": "57%"}, "mean bond length": {"bar": "missed, with an error in a change of 2.7% among films, against a bar of 2% and 22% for predicting no change", "least_change_taken_as_resolved": "4%"}, "mean coordination number": {"bar": "missed, with an error in a change of 13% (15% among films), against a bar of 10% and 69% for predicting no change", "least_change_taken_as_resolved": "17%"}}}, "atoms_in_the_cell": {"In": 18, "O": 65, "Sn": 19}, "density_g_per_cm3": 6.579, "youngs_modulus_gpa": 115.69, "mean_coordination": 5.649, "mean_bond_length_angstrom": 2.104, "formation_energy_ev_per_atom": -1.783, "bulk_modulus_gpa": 109.116, "shear_modulus_gpa": 43.713, "failures": [], "structure_from_the_learned_potential": {"cubic_cell_side_angstrom": 11.059, "positions_angstrom": {"In": [[5.665, 2.379, 8.338], [10.74, 3.197, 0.821], [6.106, 8.637, 5.944], [8.497, 7.798, 8.741], [10.689, 3.175, 5.224], [7.07, 10.978, 9.575], [9.779, 4.639, 8.73], [9.542, 9.664, 0.027], [6.818, 3.97, 10.594], [4.043, 9.135, 2.817], [8.407, 6.339, 5.303], [0.364, 5.953, 3.568], [7.897, 3.521, 2.974], [4.107, 5.986, 1.658], [1.052, 10.142, 7.847], [9.958, 0.409, 3.135], [1.359, 8.277, 1.092], [2.716, 3.01, 3.329]], "O": [[1.921, 7.353, 10.356], [2.86, 4.79, 0.498], [8.703, 10.126, 1.865], [7.158, 2.674, 1.209], [9.673, 3.167, 7.203], [2.663, 1.017, 10.502], [9.944, 7.836, 5.371], [9.87, 7.687, 10.378], [6.507, 6.391, 6.246], [0.114, 5.11, 10.992], [5.191, 0.169, 8.685], [5.807, 10.673, 5.614], [0.442, 1.447, 4.216], [7.756, 8.995, 7.155], [1.459, 3.326, 6.141], [3.818, 2.376, 7.373], [7.545, 1.976, 9.2], [0.544, 9.886, 0.084], [2.102, 3.437, 9.428], [9.423, 4.506, 1.881], [6.51, 7.044, 9.03], [4.641, 8.629, 10.316], [0.442, 1.037, 8.287], [3.342, 1.214, 4.284], [10.107, 2.908, 9.89], [2.771, 7.433, 2.332], [5.778, 0.149, 0.247], [5.84, 10.362, 2.836], [4.123, 4.723, 3.344], [5.037, 2.842, 10.295], [6.339, 4.339, 8.445], [5.704, 5.647, 0.38], [9.169, 10.923, 9.485], [4.02, 5.545, 6.241], [1.361, 6.642, 5.274], [0.253, 10.18, 5.846], [2.484, 0.308, 6.606], [4.475, 8.037, 7.221], [0.925, 10.376, 2.811], [9.96, 5.112, 4.803], [8.966, 2.204, 4.246], [6.474, 1.903, 3.675], [1.875, 8.054, 7.344], [5.531, 7.959, 1.814], [4.68, 7.511, 4.453], [0.97, 4.035, 3.379], [8.557, 10.511, 4.46], [9.231, 6.268, 7.437], [3.084, 10.16, 1.17], [10.465, 1.143, 1.237], [3.632, 6.024, 8.96], [7.367, 8.019, 4.34], [0.596, 5.617, 8.241], [10.854, 7.157, 2.002], [6.093, 2.092, 6.271], [10.395, 8.804, 7.86], [4.156, 2.261, 1.832], [2.651, 9.867, 9.122], [7.089, 5.083, 4.025], [7.506, 9.066, 10.339], [7.938, 7.338, 1.334], [1.662, 2.412, 1.354], [8.756, 0.526, 6.815], [2.959, 9.394, 4.661], [8.433, 5.292, 10.279]], "Sn": [[9.554, 6.215, 0.686], [9.388, 9.667, 6.156], [4.363, 0.935, 6.036], [7.472, 1.039, 5.251], [5.335, 5.898, 7.857], [9.484, 1.596, 8.481], [5.857, 1.22, 1.924], [1.367, 0.379, 1.063], [1.868, 2.337, 7.728], [3.265, 2.857, 0.06], [1.666, 10.996, 4.676], [5.311, 5.559, 4.707], [7.304, 8.896, 2.6], [3.069, 7.565, 5.707], [1.784, 5.402, 9.887], [4.072, 10.637, 10.363], [3.263, 8.006, 8.958], [6.3, 7.529, 10.992], [0.068, 7.048, 6.888]]}}, "structure_relaxed_by_dft": {"cubic_cell_side_angstrom": 11.061, "positions_angstrom": {"In": [[5.669, 2.393, 8.332], [10.746, 3.199, 0.818], [6.114, 8.639, 5.952], [8.507, 7.802, 8.751], [10.703, 3.181, 5.226], [7.068, 10.954, 9.51], [9.782, 4.645, 8.73], [9.541, 9.69, 0.025], [6.816, 3.986, 10.589], [4.032, 9.139, 2.811], [8.413, 6.337, 5.317], [0.386, 5.955, 3.561], [7.902, 3.511, 2.967], [4.103, 5.999, 1.656], [1.033, 10.141, 7.885], [9.968, 0.405, 3.144], [1.34, 8.273, 1.086], [2.719, 2.997, 3.347]], "O": [[1.934, 7.358, 10.365], [2.865, 4.797, 0.496], [8.717, 10.119, 1.882], [7.14, 2.686, 1.198], [9.695, 3.169, 7.204], [2.665, 1.024, 10.487], [9.938, 7.851, 5.381], [9.884, 7.701, 10.396], [6.512, 6.402, 6.253], [0.117, 5.121, 10.994], [5.179, 0.164, 8.637], [5.812, 10.67, 5.612], [0.447, 1.437, 4.236], [7.751, 9.01, 7.177], [1.473, 3.328, 6.145], [3.808, 2.368, 7.396], [7.54, 1.965, 9.197], [0.546, 9.897, 0.076], [2.082, 3.441, 9.44], [9.428, 4.51, 1.884], [6.51, 7.054, 9.027], [4.65, 8.635, 10.304], [0.432, 1.041, 8.296], [3.348, 1.212, 4.325], [10.089, 2.909, 9.902], [2.747, 7.43, 2.338], [5.794, 0.171, 0.201], [5.846, 10.359, 2.807], [4.131, 4.717, 3.339], [5.02, 2.876, 10.275], [6.372, 4.345, 8.428], [5.694, 5.653, 0.362], [9.179, 10.908, 9.458], [4.023, 5.535, 6.248], [1.367, 6.653, 5.269], [0.249, 10.188, 5.867], [2.49, 0.264, 6.635], [4.47, 8.053, 7.222], [0.95, 10.378, 2.812], [9.999, 5.138, 4.842], [8.975, 2.212, 4.257], [6.496, 1.885, 3.657], [1.872, 8.054, 7.351], [5.515, 7.954, 1.809], [4.683, 7.501, 4.447], [0.973, 4.027, 3.383], [8.557, 10.519, 4.469], [9.232, 6.269, 7.442], [3.104, 10.176, 1.161], [10.464, 1.132, 1.236], [3.633, 6.024, 8.956], [7.383, 8.023, 4.343], [0.602, 5.621, 8.241], [10.845, 7.164, 2.009], [6.083, 2.103, 6.26], [10.394, 8.796, 7.875], [4.14, 2.221, 1.831], [2.65, 9.869, 9.134], [7.1, 5.074, 4.036], [7.505, 9.076, 10.348], [7.931, 7.332, 1.335], [1.656, 2.413, 1.352], [8.739, 0.534, 6.826], [2.957, 9.383, 4.665], [8.434, 5.31, 10.28]], "Sn": [[9.555, 6.219, 0.69], [9.386, 9.681, 6.172], [4.361, 0.904, 6.087], [7.47, 1.044, 5.253], [5.342, 5.899, 7.861], [9.477, 1.602, 8.488], [5.861, 1.212, 1.905], [1.38, 0.378, 1.06], [1.859, 2.341, 7.742], [3.261, 2.862, 0.06], [1.673, 10.991, 4.698], [5.315, 5.558, 4.709], [7.305, 8.888, 2.598], [3.072, 7.573, 5.713], [1.791, 5.409, 9.888], [4.078, 10.644, 10.352], [3.264, 8.01, 8.958], [6.296, 7.536, 10.989], [0.068, 7.047, 6.884]]}}, "run_times": ["melt and quench on the learned potential PET-MAD-S 1.6 (with VASP's single points, to correct its pressure), 5 runs (102 atoms): 2,752 to 5,753 s each on 16 vCPUs (AMD EPYC, Intel Xeon).", "r²SCAN+rVV10 relaxation in VASP, 6 runs (97 to 102 atoms): 732 to 2,543 s each on 16 vCPUs (AMD EPYC, Intel Xeon).", "r²SCAN response to a field in VASP, 4 runs (97 to 102 atoms): 1,375 to 3,496 s each on 16 vCPUs (AMD EPYC, Intel Xeon).", "r²SCAN+rVV10 force constants in VASP, 4 runs (97 to 102 atoms): 1,013 to 1,271 s each on 16 vCPUs (AMD EPYC).", "r²SCAN+rVV10 elastic constants in VASP, 6 runs (97 to 102 atoms): 1,346 to 2,255 s each on 16 vCPUs (AMD EPYC, Intel Xeon).", "HSE06 levels in VASP, 4 runs (97 to 102 atoms): 249 to 421 s each on 16 vCPUs (AMD EPYC, Intel Xeon).", "r²SCAN optical spectrum in VASP, 4 runs (97 to 102 atoms): 1,239 to 2,170 s each on 16 vCPUs (AMD EPYC, Intel Xeon).", "melt and quench on the learned potential PET-MAD-S 1.6 (97 atoms): 3,631 s on 16 vCPUs (Intel Xeon)."]}